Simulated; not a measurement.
{"formula": "Al2BiP", "space_group": "I-42d", "property": "lattice thermal conductivity", "of": {"temperature_K": 300}, "method": {"name": "the phonons' Boltzmann equation with three-phonon, four-phonon and isotope scattering, and wave-like tunnelling between branches, on forces from r²SCAN+rVV10", "program": "The DFT code, phono3py 4.13 and FourPhonon 1.3, with our own scripts for the force constants", "known_error": "In our test of r²SCAN near 300 K on 44 crystals that are bonded in three dimensions, it lay typically 13% above single crystals' measured values and 50% above polycrystals', and one in ten was off by a factor of 2."}, "notes": ["Bi and P are ordered here on sites with like surroundings, over which a real sample may mix them at random. The conductivity is the ordered model's. Scattering by disorder is left out, so the disordered alloy's may be several times lower, above all where it mixes unlike masses.", "The conductivity is a mean over directions, for the perfect lattice as it is at 0 K, whether or not that survives to this temperature.", "The force constants were fitted to the forces in 140 randomly displaced supercells, with Born charges found by perturbation theory with r²SCAN.", "The strongest bonds set the cubic forces' share, which says little of a loosely held atom.", "The carriers' medians are weighted by the heat that each mode carries, and that of the free path needn't be the product of the other two. These medians follow whichever modes still carry the heat, so more scattering can raise them.", "Branches are counted from the lowest at each wavevector.", "The phonons' mesh has 1,210 wavevectors, and a listed mode's share of the heat is that of all its equivalent wavevectors together. The modes nearest Γ also stand for the longer waves that the mesh misses, so their shares, and those of the lowest frequencies, depend on the mesh.", "The grains' walls are taken to scatter every phonon. The values by axis within one grain have the bulk crystal's tunnelling.", "Wavevectors q are in the reciprocal axes of the conventional cell.", "The vibrations are calculated without spin–orbit coupling, which can shift them with such heavy atoms.", "The remaining notes are on the crystal's structure and ground state.", "Without spin–orbit coupling, the gap in r²SCAN+rVV10 of a compound of Pb, Bi or Po can be far wider than the real one, as it is in PbTe and Bi₂Te₃.", "With spin–orbit coupling a gap in r²SCAN+rVV10 is usually too narrow, so it needn't be nearer the real one than the gap without."], "structure": {"cell": {"a": 5.901, "c": 11.65}, "sites": [["Al", "8d", 0.297, 0.25, 0.125], ["Bi", "4a", 0, 0, 0], ["P", "4b", 0, 0, 0.5]], "relaxed_in": "r²SCAN+rVV10", "starting_structure": "a calculated one from the Alexandria database"}, "values": {"conductivity_W_per_m_K": 23, "conductivity_by_axis_W_per_m_K": {"a": 24, "b": 24, "c": 20}, "isotopically_pure_conductivity_W_per_m_K": 23, "conductivity_in_100_nm_grains_W_per_m_K": 5.2, "conductivity_by_axis_within_one_100_nm_grain_W_per_m_K": {"a": 5.5, "b": 5.5, "c": 4.8}, "frequency_below_which_heat_is_carried_in_100_nm_grains_cm-1": {"50%": 53, "90%": 193}, "percent_of_heat_by_the_lowest_three_branches_in_100_nm_grains": 59, "lattice_thermal_diffusivity_mm2_per_s": 16, "isochoric_heat_capacity_MJ_per_m3_K": 1.44, "heat_carriers": {"median_free_path_nm": 750, "median_speed_km_per_s": 2.4, "median_lifetime_ps": 300, "percent_of_heat_capacity_that_carries_half_the_heat": 0.45}, "frequency_below_which_heat_is_carried_cm-1": {"50%": 32, "90%": 64}, "percent_of_heat_by_frequency_cm-1": {"0 to 20": 16, "20 to 40": 50, "40 to 60": 23, "60 to 80": 5, "80 to 100": 0, "100 to 120": 0, "120 to 140": 1, "140 to 160": 1, "over 160": 4}, "percent_of_heat_by_branch": {"1": 38, "2": 28, "3": 23, "4": 2, "5": 2, "6": 1, "7 to 24": 6}, "modes_that_carry_the_most_heat": [{"branch": 3, "at": "q = (1/11, 0, 0)", "equivalent_wavevectors": 4, "frequency_cm-1": 23, "speed_km_per_s": 4.4, "lifetime_ps": 740, "percent_of_heat": 7.4}, {"branch": 1, "at": "q = (1/11, 0, 0)", "equivalent_wavevectors": 4, "frequency_cm-1": 15, "speed_km_per_s": 2.9, "lifetime_ps": 1600, "percent_of_heat": 7.0}, {"branch": 3, "at": "q = (0, 0, 1/5)", "equivalent_wavevectors": 2, "frequency_cm-1": 25, "speed_km_per_s": 4.1, "lifetime_ps": 730, "percent_of_heat": 3.7}, {"branch": 2, "at": "q = (1/11, 0, 1/5)", "equivalent_wavevectors": 8, "frequency_cm-1": 24, "speed_km_per_s": 3.0, "lifetime_ps": 420, "percent_of_heat": 3.5}, {"branch": 2, "at": "q = (1/11, 0, 0)", "equivalent_wavevectors": 4, "frequency_cm-1": 16, "speed_km_per_s": 3.0, "lifetime_ps": 740, "percent_of_heat": 3.4}, {"branch": 1, "at": "q = (2/11, 1/11, 1/5)", "equivalent_wavevectors": 16, "frequency_cm-1": 30, "speed_km_per_s": 2.3, "lifetime_ps": 380, "percent_of_heat": 2.8}, {"branch": 3, "at": "q = (1/11, 0, 1/5)", "equivalent_wavevectors": 8, "frequency_cm-1": 37, "speed_km_per_s": 4.2, "lifetime_ps": 170, "percent_of_heat": 2.8}, {"branch": 3, "at": "q = (1/11, 1/11, 0)", "equivalent_wavevectors": 4, "frequency_cm-1": 35, "speed_km_per_s": 4.4, "lifetime_ps": 280, "percent_of_heat": 2.5}], "heat_capacity_weighted_anharmonic_linewidth_percent_of_frequency": 0.55, "cubic_forces_at_classical_thermal_displacements_percent_of_harmonic": 17, "four_phonon_percent_of_heat_carrying_phonons_scattering": 10, "tunnelling_percent_of_conductivity": 0}, "ground_state": {"method": "r²SCAN+rVV10", "program": "dft", "energy_above_hull_meV_per_atom": 66, "magnetic_order": "none"}, "notes_on_the_results": {"notes": ["The conductivity would be 11% higher without four-phonon scattering, and unchanged in the relaxation-time approximation.", "Our own correction for the longest sound waves, which phono3py's mesh samples poorly, gives 17% of the conductivity.", "By the fitted force constants, the lowest optical mode at Γ is 64 cm⁻¹, moving the atoms mostly perpendicular to c, with 86% of its kinetic energy on Bi and 13% on Al; and the lowest mode of the waves that double the cell, at q = (1/2, 1/2, 0), is 49 cm⁻¹, with 87% of its kinetic energy on Bi and 11% on Al.", "A separate calculation of its harmonic spectrum, by frozen waves, found no imaginary mode at its own wavevectors."]}, "run_times": {"this_property": ["Drawing of randomly displaced supercells: 1 s on 4 vCPUs (AMD EPYC).", "r²SCAN+rVV10 single point, 80 runs: from 5 s (40 atoms, 6 k-points) to 18 s (40 atoms, 16 k-points) on 16 vCPUs, summing to 12 min.", "r²SCAN+rVV10 single point, 62 runs: from 7 s (24 atoms, 12 k-points) to 78 s (40 atoms, 9 k-points) on 4 vCPUs, summing to 20 min.", "r²SCAN+rVV10 single point, 2 runs (40 atoms): 3 s (12 k-points) and 3 s (16 k-points) on one H100 GPU.", "r²SCAN DFPT permittivity and Born charges with their ground state (8 atoms, 147 k-points, 9×9×9 k-mesh for the density and further k-points of its own for the field's response): 3.2 min on 4 vCPUs (Intel Xeon Platinum 8259CL).", "phono3py and FourPhonon, phonon Boltzmann transport with three-phonon scattering and randomly sampled four-phonon processes, after a fit of force constants to given forces (8 atoms, 1,210 three-phonon q-points): 2.2 min on 16 vCPUs (Intel Xeon).", "Together these used 5.4 vCPU-hours and 6 s of an H100."]}}